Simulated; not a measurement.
{"formula": "La4Cu6MnS10", "space_group": "P-1", "property": "relaxed structure and ground state", "method": {"name": "LAK", "program": "VASP 6.6.1", "in_general": "The crystal is relaxed with density functional theory in VASP, a plane-wave PAW code, using LAK, a meta-GGA functional, with spin. DFT starts from a learned potential's guess (PET-MAD or PET-OMat) where that lies near the starting structure, and from the starting structure too where the guess goes far. A few collinear magnetic orders are tried wherever a moment survives, and the relaxation keeps the starting symmetry unless such an order lowers it. All this is at 0 K, for perfectly ordered crystals, without zero-point energy, spin–orbit coupling, a Hubbard U or long-range dispersion forces. VASP gives the energies, forces and stresses, and our own optimiser moves the atoms and the cell, with the stress corrected for the finite cutoff."}, "values": {"volume_Å3_per_atom": 20.53, "density_g_per_cm3": 5.06, "formation_energy_eV_per_atom": -1.428, "band_gap_eV": 1.79, "least_direct_gap_eV": 1.95, "magnetic_order": "ferromagnetic", "net_spin_moment_μB_per_formula_unit": 5.0, "largest_atomic_spin_moment_μB": 4.42}, "structure": {"cell": {"a": 6.781, "b": 7.399, "c": 8.978, "alpha": 83.56, "beta": 74.46, "gamma": 89.76}, "sites": [["La", "2i", 0.2209, 0.4263, 0.6697], ["La", "2i", 0.4392, 0.0896, 0.2518], ["Cu", "2i", 0.066, 0.8479, 0.5546], ["Cu", "2i", 0.1574, 0.4024, 0.0698], ["Cu", "2i", 0.2842, 0.6907, 0.1555], ["Mn", "1a", 0, 0, 0], ["S", "2i", 0.0365, 0.9093, 0.2809], ["S", "2i", 0.1726, 0.4009, 0.3305], ["S", "2i", 0.1862, 0.6951, 0.9185], ["S", "2i", 0.3695, 0.2062, 0.9226], ["S", "2i", 0.414, 0.7696, 0.5018]], "relaxed_in": "LAK", "starting_structure": "a measured one from the Crystallography Open Database", "before_relaxation": {"space_group": "P-1", "cell": {"a": 6.608, "b": 7.325, "c": 8.784, "alpha": 83.46, "beta": 74.4, "gamma": 90}, "sites": [["La", "2i", 0.2226, 0.4264, 0.6741], ["La", "2i", 0.4391, 0.0902, 0.2543], ["Cu", "2i", 0.0617, 0.8378, 0.5549], ["Cu", "2i", 0.1653, 0.4006, 0.0739], ["Cu", "2i", 0.2822, 0.6996, 0.1607], ["Mn", "1a", 0, 0, 0], ["S", "2i", 0.028, 0.9134, 0.2838], ["S", "2i", 0.182, 0.4085, 0.3344], ["S", "2i", 0.1878, 0.6903, 0.9166], ["S", "2i", 0.3669, 0.199, 0.9267], ["S", "2i", 0.4161, 0.7692, 0.4976]]}}, "measured": ["Measured at an unlisted temperature: a = 6.608 Å, b = 7.325 Å, c = 8.784 Å, α = 83.46°, β = 74.40° and γ = 90.00° (Ijjaali et al., Journal of Solid State Chemistry 172, 127, 2003; COD 1531571). The relaxed volume is 6.0% larger. In the measured cell, the relaxed fractional coordinates put every atom within 0.10 Å of its measured place. One Cu atom's nearest Cu in the measured crystal lies at 2.67 Å, and in the relaxed one those two lie 2.61 Å apart. Either the calculation or the measurement may be at fault, since published coordinates are often much less sure than the cell."], "notes_on_the_results": {"notes": ["Relaxed La₄Cu₆MnS₁₀: space group P-1, 21 atoms in the primitive cell, 20.53 Å³ per atom, 5.06 g/cm³", "Neighbours: La1 has 7 S at 2.92 to 3.18 Å and 4 Cu (1 at 3.33, 2 at 3.43 and 1 at 3.49 Å) [1 more S at 3.99 Å]. La2 has 7 S at 2.93 to 3.14 Å and 4 Cu at 3.41 to 3.53 Å. Cu1 has 4 S at 2.36 to 2.51 Å, 1 Cu at 2.61 Å and 3 La (1 at 3.43, 1 at 3.46 and 1 at 3.50 Å) [CuS₄ tetrahedron, angles 99 to 116°]. Cu2 has 4 S at 2.31 to 2.41 Å, 1 Cu at 2.57 Å, 3 La (1 at 3.33, 1 at 3.49 and 1 at 3.53 Å) and 1 Mn at 3.35 Å [CuS₄ tetrahedron, angles 102 to 117°; 1 more Cu at 3.04 Å]. Cu3 has 4 S at 2.37 to 2.50 Å, 1 Cu at 2.57 Å, 1 Mn at 3.40 Å and 2 La at 3.41 and 3.43 Å [CuS₄ tetrahedron, angles 98 to 122°]. Mn has 6 S (2 at 2.61, 2 at 2.66 and 2 at 2.82 Å) [MnS₆ octahedron, angles 86 to 94°]. S1 has 3 Cu (1 at 2.43, 1 at 2.47 and 1 at 2.51 Å), 1 Mn at 2.61 Å and 2 La at 2.96 and 2.98 Å. S2 has 3 Cu (1 at 2.37, 1 at 2.40 and 1 at 2.50 Å) and 3 La (2 at 2.95 and 1 at 3.18 Å). S3 has 3 Cu (1 at 2.39, 1 at 2.40 and 1 at 2.41 Å), 1 Mn at 2.66 Å and 2 La at 2.96 and 3.12 Å. S4 has 2 Cu at 2.31 and 2.37 Å (112° apart), 1 Mn at 2.82 Å and 3 La (1 at 2.93, 1 at 3.03 and 1 at 3.14 Å). S5 has 1 Cu at 2.36 Å and 4 La at 2.92 to 3.05 Å. The shortest La–Mn distance is 3.97 Å.", "Formation energy: −1.428 eV per atom, from double hcp La (space group P6_3/mmc, antiferromagnetic in LAK, unlike the real metal), fcc Cu (space group Fm-3m), antiferromagnetic δ-Mn (space group Im-3m, not its usual form) and orthorhombic S₈ (space group Fddd).", "Magnetism: undecided, since a search that included doubled cells couldn't be completed, and an order in one may lie lower. The results here are for the lowest order that was found without doubling the cell, which is ferromagnetic, with a net moment of 5.00 μB per formula unit (μ₀M = 0.135 T). The moments within atomic spheres, whose radii are about 0.4 of each atom's shortest bond and so grow with it, are Mn 4.42 μB.", "No other order was tried.", "Band gap (LAK): 1.79 eV, indirect, from Γ to the zone-boundary point k = (0.5, 0, 0.5). Both edges belong to the minority spin. The least direct gap within one spin is 1.95 eV, at Γ. Here k is in the reciprocal axes of the conventional cell."]}, "run_times": {"this_calculation": ["The learned potential PET-OMat, first guess at the structure, which DFT may not use (21 atoms): 13 s on 4 vCPUs (AMD EPYC).", "VASP, LAK single point, 14 runs (spin-polarised): from 12 min (21 atoms, 18 k-points, light settings) to 4.7 h (21 atoms, 48 k-points) on 16 vCPUs, summing to 23 h.", "The learned potential PET-OMat, finite-difference Hessian to precondition DFT's relaxation, 4 runs: from 13 s to 19 s (both of those: 21 atoms) on 4 vCPUs, summing to 64 s.", "VASP, LAK relaxation (21 atoms, 18 k-points, spin-polarised, 14 steps): 2.5 h on 16 vCPUs (AMD EPYC).", "VASP, LAK relaxation, 3 runs (spin-polarised): from 3.1 h (21 atoms, 48 k-points, 18 steps) to 5.8 h (42 atoms, 8 k-points, 18 steps) on 32 vCPUs (AMD EPYC), summing to 12 h.", "VASP, LAK single point, with its SCF unconverged, 3 runs (42 atoms, 6 k-points, spin-polarised, light settings): 3.4 to 5.0 h each on 16 vCPUs, summing to 13 h.", "VASP, check of an input that wasn't run, unfinished, 2 runs: 2 to 3 s each on 16 vCPUs (AMD EPYC).", "VASP, LAK single point, unfinished (42 atoms, 6 k-points, spin-polarised, light settings): 6.0 h on 16 vCPUs (Intel Xeon).", "VASP, LAK single point, unfinished, 2 runs (42 atoms, 32 k-points, spin-polarised): 10 h each on 32 vCPUs (AMD EPYC).", "VASP, LAK single point with band energies (21 atoms, 48 k-points, bands at 213 k-points, spin-polarised): 92 min on 32 vCPUs (AMD EPYC).", "Together these used 1794 vCPU-hours."]}}